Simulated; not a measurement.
{"material": "amorphous SiO₂/largely crystalline HfO₂ with an oxide layer of 75% Ba and 25% Dy", "family": "dipole layers between amorphous silica and largely crystalline hafnia", "design": {"dopant": "Ba", "codopant": "Dy", "share": 25}, "added_cations_1e14_per_cm2": {"Ba": 5.44, "Dy": 1.81}, "method": "Learned potentials made this structure. NEP89 quenched the two films, and PET-MAD relaxed them, and then, with every mass set to 25 u, melted the middle of the stack at 5000 K, held it at 3200 K for 4.5 ps, cooled it to 1400 K in 9 ps and then to 100 K, and relaxed it. r²SCAN in our DFT code at 500 eV (PAW, Γ point, dipole correction) then relaxed it for up to 12 steps, towards 0.12 eV/Å. Atoms tagged 0 stayed where the potentials put them, and those tagged 2 moved as one body. The undoped stacks' and crystalline oxides' values were calculated beforehand in our DFT code, with the same PAW files. A threshold shift is the vacuum step of a blank, which is the same stack with a layer of HfO₂, less this stack's. The learned potential is poor for open 4f shells, so it melted Y in place of Dy, and only the DFT relaxation tells the two apart. There Dy is trivalent, with its 4f electrons held in the core, so their levels are left out of the gap.", "check_against_measurements": "This method missed its check: for six elements, differences between mean shifts were 0.32 V off, where 0.25 was allowed and predicting no change gives 0.44. That supports a large change's direction, and not its size. The other quantities are unchecked. No measured shift was compared for Ba. Measured with Dy alone, in other stacks: about −0.25 V from a 1 nm cap, of which an unknown share reached the interface (Van Elshocht et al., Journal of Vacuum Science and Technology B 27, 209, 2009).", "limits": "There is no silicon channel, gate metal or fixed charge, and the layer was put at the interface by hand. The potentials have no explicit long-range electrostatics. PET-MAD's energies favour large dipoles more than r²SCAN's do, so it probably exaggerates differences between layers. The slab's free faces can set its gap. The melt's height is fixed by an assumed volume for each oxide, which the added thickness mostly repeats.", "note": "This is one small glass. Its step scatters from glass to glass by 0.6 to 1.2 V, depending on the layer, so only the mean of many is a prediction. A state's shares are as our DFT code divides it among the atoms, and another division would give other shares.", "caution": "Some of these results are doubtful; see the notes after them.", "zero_of_the_shifts": "The blank only adds HfO₂ to HfO₂, which should shift nothing, yet its vacuum step lies 0.26 ± 0.05 V from that of the stack with no layer, for an unknown cause. So the zero of these shifts is unsure by about that much, and those from the blank were mostly more negative than the measured ones.", "threshold_shift_of_all_cells_V": {"mean": -1.202, "standard_error": 0.08, "cells": 128, "mean_from_the_stack_with_no_layer": -0.937}, "r2SCAN": {"vacuum_step_hafnia_less_silica_eV": -1.062, "slab_gap_eV": 4.235, "highest_filled_state_shares": {"Si": 0.0, "O": 0.93, "Hf": 0.02, "Dy": 0.0, "Ba": 0.04}, "lowest_empty_state_shares": {"Si": 0.0, "O": 0.43, "Hf": 0.55, "Dy": 0.0, "Ba": 0.01}, "threshold_shift_V": -0.482, "largest_force_left_eV_per_angstrom": 0.063, "dopants": {"Ba": {"effective_coordination_number": 4.93, "oxygen_bond_angstrom": 2.699, "share_of_its_oxygens_on_Si": 0.42, "share_of_its_oxygens_on_Hf": 0.58}, "Dy": {"effective_coordination_number": 4.44, "oxygen_bond_angstrom": 2.195, "share_of_its_oxygens_on_Si": 0.56, "share_of_its_oxygens_on_Hf": 0.33}}, "Si_O_Si_bridges": 44, "oxygens_on_one_Si": 8, "O_O_bonds": 0}, "structure_from_the_learned_potentials": {"cell_angstrom": [10.5, 10.5, 30.0], "elements": "Si O Si Si Si O O O O Si O O Si O O O O O Si O O Si O O Si Si O Si O Si O O O O Si O O Si O Si O O O Si Si O Si Si Si O Si O O O Si O O O O O O O O Si O O O O O Si O O Hf O Hf O O O O O O Hf O O O Hf Hf O Hf O O Hf Hf Hf O O Hf O Hf O O Hf Hf Hf O Hf O O O Hf O O Hf Hf Hf O O O O O O Hf O O Hf O O O O O O O O O O Hf O O Hf Hf O O O O O O Dy Ba Ba Ba O O O O Ba O O Ba Ba O Dy", "tags": "00001001110001000001110011011001110110111000011011000011100110111100100022121212221221212222211121112112212222112212212112211122222111111211111111111111111111111", "positions_angstrom": [[8.664, 9.329, 6.436], [10.185, 8.838, 6.376], [7.684, 6.596, 6.29], [7.259, 2.282, 8.715], [7.787, 8.805, 11.898], [2.057, 10.131, 6.358], [5.978, 1.662, 7.922], [4.211, 3.642, 12.415], [3.958, 7.385, 12.04], [2.814, 2.388, 9.26], [9.453, 3.037, 5.443], [3.985, 9.291, 7.833], [4.941, 5.082, 6.463], [10.316, 10.204, 9.951], [10.035, 4.465, 7.692], [1.264, 8.725, 8.421], [8.048, 9.364, 7.956], [1.68, 3.224, 8.489], [7.469, 8.053, 8.756], [3.798, 9.75, 12.866], [3.53, 7.31, 9.493], [2.628, 2.073, 14.935], [6.226, 5.941, 5.946], [8.746, 0.332, 5.826], [5.257, 4.377, 9.373], [3.72, 6.378, 10.785], [8.416, 2.32, 7.6], [9.258, 0.696, 10.761], [4.201, 3.187, 9.392], [5.539, 1.998, 6.376], [4.389, 0.881, 6.106], [1.87, 8.025, 13.483], [0.256, 7.462, 10.592], [7.926, 1.321, 9.9], [3.386, 0.126, 7.147], [2.48, 2.111, 10.822], [0.238, 4.898, 10.046], [2.026, 5.938, 6.31], [8.712, 10.163, 11.895], [4.979, 10.141, 11.807], [6.742, 3.676, 9.438], [6.88, 1.986, 5.453], [7.811, 8.13, 5.688], [4.512, 8.522, 9.134], [0.859, 4.606, 8.606], [2.519, 1.825, 13.266], [3.552, 2.261, 12.07], [1.22, 8.806, 6.8], [0.669, 5.983, 11.175], [5.014, 5.42, 10.598], [9.922, 4.499, 6.063], [8.8, 5.603, 5.667], [1.813, 5.718, 7.911], [5.887, 7.891, 8.615], [2.807, 8.572, 12.344], [0.133, 5.418, 12.566], [4.871, 1.264, 11.818], [4.932, 5.23, 8.066], [3.539, 5.602, 5.844], [2.053, 9.16, 11.016], [2.315, 5.693, 11.15], [0.9, 5.006, 5.546], [4.717, 9.587, 10.321], [0.808, 8.897, 9.977], [7.774, 8.235, 10.329], [6.365, 9.57, 12.316], [4.967, 3.49, 6.152], [1.839, 7.519, 6.057], [2.108, 0.662, 15.532], [8.409, 1.913, 6.029], [7.998, 6.759, 7.904], [3.024, 1.074, 8.39], [6.159, 5.238, 23.032], [7.271, 3.488, 22.741], [4.286, 0.167, 20.392], [9.992, 10.486, 22.544], [0.698, 5.232, 20.897], [7.602, 1.739, 24.555], [6.204, 4.351, 14.572], [4.793, 1.735, 24.507], [9.991, 3.481, 22.539], [3.495, 10.485, 24.13], [0.515, 7.387, 18.649], [2.023, 10.484, 22.738], [7.272, 10.49, 22.742], [2.001, 9.002, 18.782], [0.907, 1.735, 23.02], [5.941, 5.146, 20.938], [0.909, 8.735, 23.023], [2.351, 8.736, 24.553], [2.35, 1.738, 24.546], [8.747, 3.485, 24.128], [0.909, 5.234, 23.021], [7.086, 5.07, 19.087], [3.314, 1.922, 20.615], [8.159, 3.186, 19.517], [6.16, 8.739, 23.03], [7.658, 8.564, 17.419], [10.196, 6.976, 20.417], [5.545, 3.512, 18.832], [4.743, 10.488, 22.547], [4.66, 6.903, 20.468], [5.69, 3.752, 16.359], [8.746, 10.488, 24.13], [7.604, 5.236, 24.557], [10.073, 3.618, 20.17], [10.045, 1.736, 24.5], [4.793, 5.237, 24.506], [2.021, 6.985, 22.739], [6.157, 1.738, 23.03], [5.689, 10.445, 18.886], [2.497, 8.527, 16.935], [3.496, 6.984, 24.131], [3.493, 3.485, 24.13], [9.935, 10.407, 20.385], [9.99, 6.984, 22.54], [4.793, 8.735, 24.503], [8.2, 0.325, 19.434], [2.35, 5.235, 24.552], [9.923, 10.05, 16.043], [5.842, 1.718, 20.839], [8.749, 6.986, 24.131], [7.603, 8.742, 24.557], [3.435, 8.459, 20.129], [4.378, 3.554, 20.5], [3.504, 5.316, 19.974], [4.742, 6.986, 22.546], [10.045, 5.234, 24.496], [4.742, 3.486, 22.548], [2.022, 3.487, 22.735], [10.045, 8.731, 24.499], [6.127, 6.976, 19.066], [0.767, 8.823, 20.902], [5.868, 8.762, 20.965], [3.092, 0.136, 18.762], [9.618, 8.623, 17.337], [8.863, 5.602, 19.818], [7.271, 6.989, 22.747], [6.827, 1.768, 18.979], [7.037, 8.9, 19.281], [9.166, 3.255, 14.174], [0.236, 10.044, 18.581], [4.169, 4.952, 16.539], [0.349, 3.531, 18.441], [1.583, 3.324, 15.057], [7.236, 4.866, 17.159], [0.341, 3.224, 12.989], [4.561, 10.434, 16.532], [7.016, 2.824, 12.759], [1.904, 5.333, 17.577], [10.342, 7.408, 15.99], [0.205, 1.728, 20.788], [6.665, 1.91, 16.995], [8.796, 8.471, 20.13], [3.774, 5.41, 14.105], [4.154, 2.325, 15.436], [8.115, 7.681, 12.929], [9.77, 2.082, 16.494], [8.561, 5.961, 14.647], [9.882, 1.964, 11.494], [1.215, 9.124, 15.237]]}, "structure_after_r2SCAN": {"cell_angstrom": [10.5, 10.5, 30.0], "elements": "Si O Si Si Si O O O O Si O O Si O O O O O Si O O Si O O Si Si O Si O Si O O O O Si O O Si O Si O O O Si Si O Si Si Si O Si O O O Si O O O O O O O O Si O O O O O Si O O Hf O Hf O O O O O O Hf O O O Hf Hf O Hf O O Hf Hf Hf O O Hf O Hf O O Hf Hf Hf O Hf O O O Hf O O Hf Hf Hf O O O O O O Hf O O Hf O O O O O O O O O O Hf O O Hf Hf O O O O O O Dy Ba Ba Ba O O O O Ba O O Ba Ba O Dy", "tags": "00001001110001000001110011011001110110111000011011000011100110111100100022121212221221212222211121112112212222112212212112211122222111111211111111111111111111111", "positions_angstrom": [[8.664, 9.329, 6.436], [10.185, 8.838, 6.376], [7.684, 6.596, 6.29], [7.259, 2.282, 8.715], [7.731, 8.79, 11.893], [2.057, 10.131, 6.358], [5.978, 1.662, 7.922], [3.956, 3.653, 12.41], [3.847, 7.343, 12.081], [2.799, 2.378, 9.262], [9.453, 3.037, 5.443], [3.985, 9.291, 7.833], [4.941, 5.082, 6.463], [10.275, 10.191, 9.944], [10.035, 4.465, 7.692], [1.264, 8.725, 8.421], [8.048, 9.364, 7.956], [1.68, 3.224, 8.489], [7.469, 8.053, 8.756], [3.763, 9.719, 12.883], [3.544, 7.309, 9.503], [2.267, 2.07, 14.893], [6.226, 5.941, 5.946], [8.746, 0.332, 5.826], [5.239, 4.374, 9.373], [3.708, 6.368, 10.789], [8.416, 2.32, 7.6], [9.201, 0.673, 10.764], [4.182, 3.186, 9.417], [5.539, 1.998, 6.376], [4.389, 0.881, 6.106], [1.811, 8.065, 13.58], [0.231, 7.442, 10.554], [7.882, 1.288, 9.881], [3.386, 0.126, 7.147], [2.411, 2.022, 10.78], [0.186, 4.875, 10.035], [2.026, 5.938, 6.31], [8.686, 10.118, 11.889], [4.917, 10.153, 11.812], [6.728, 3.676, 9.431], [6.88, 1.986, 5.453], [7.811, 8.13, 5.688], [4.512, 8.522, 9.134], [0.859, 4.606, 8.606], [2.299, 1.802, 13.242], [3.369, 2.231, 12.088], [1.22, 8.806, 6.8], [0.663, 5.971, 11.131], [5.016, 5.408, 10.618], [9.922, 4.499, 6.063], [8.8, 5.603, 5.667], [1.813, 5.718, 7.911], [5.887, 7.891, 8.615], [2.734, 8.566, 12.397], [0.221, 5.457, 12.574], [4.745, 1.277, 11.891], [4.932, 5.23, 8.066], [3.539, 5.602, 5.844], [1.988, 9.142, 11.06], [2.295, 5.659, 11.031], [0.9, 5.006, 5.546], [4.654, 9.608, 10.318], [0.774, 8.896, 9.974], [7.765, 8.208, 10.329], [6.314, 9.575, 12.272], [4.967, 3.49, 6.152], [1.839, 7.519, 6.057], [1.769, 0.659, 15.491], [8.409, 1.913, 6.029], [7.998, 6.759, 7.904], [3.024, 1.074, 8.39], [5.476, 5.642, 23.089], [6.587, 3.892, 22.798], [3.665, 0.556, 20.439], [9.309, 10.889, 22.601], [0.027, 5.636, 20.95], [6.918, 2.143, 24.612], [5.705, 4.551, 14.618], [4.109, 2.139, 24.564], [9.308, 3.885, 22.597], [2.811, 10.889, 24.188], [-0.138, 7.789, 18.717], [1.339, 10.888, 22.796], [6.589, 10.894, 22.799], [1.38, 9.383, 18.872], [0.224, 2.139, 23.078], [5.304, 5.549, 20.984], [0.226, 9.139, 23.08], [1.667, 9.14, 24.61], [1.666, 2.142, 24.604], [8.063, 3.889, 24.186], [0.226, 5.638, 23.079], [6.446, 5.462, 19.119], [2.684, 2.316, 20.61], [7.508, 3.612, 19.635], [5.476, 9.143, 23.087], [7.176, 8.946, 17.535], [9.527, 7.377, 20.486], [4.927, 3.878, 18.865], [4.06, 10.892, 22.604], [4.051, 7.304, 20.526], [5.124, 4.007, 16.392], [8.063, 10.891, 24.187], [6.92, 5.64, 24.615], [9.433, 4.016, 20.208], [9.361, 2.14, 24.557], [4.11, 5.64, 24.563], [1.338, 7.389, 22.797], [5.473, 2.142, 23.088], [5.101, 10.82, 18.97], [1.907, 8.739, 17.074], [2.812, 7.388, 24.189], [2.809, 3.889, 24.188], [9.316, 10.798, 20.444], [9.306, 7.388, 22.597], [4.11, 9.139, 24.56], [7.593, 0.723, 19.516], [1.667, 5.639, 24.609], [9.528, 10.241, 15.942], [5.193, 2.124, 20.9], [8.066, 7.389, 24.188], [6.92, 9.145, 24.614], [2.801, 8.845, 20.209], [3.762, 3.934, 20.542], [2.894, 5.715, 20.005], [4.059, 7.39, 22.604], [9.362, 5.637, 24.554], [4.059, 3.889, 22.605], [1.339, 3.891, 22.792], [9.362, 9.134, 24.556], [5.514, 7.387, 19.116], [0.153, 9.229, 20.938], [5.228, 9.153, 21.018], [2.492, 0.488, 18.781], [9.12, 8.921, 17.306], [8.225, 6.05, 19.781], [6.588, 7.393, 22.804], [6.231, 2.156, 19.056], [6.474, 9.295, 19.384], [8.772, 3.482, 14.136], [-0.411, 10.423, 18.598], [3.526, 5.13, 16.495], [-0.303, 3.934, 18.47], [1.146, 3.252, 14.983], [6.598, 5.243, 17.195], [-0.006, 3.304, 13.008], [4.118, 10.579, 16.612], [6.599, 3.173, 12.723], [1.374, 5.751, 17.72], [9.858, 7.584, 16.046], [-0.44, 2.134, 20.836], [6.128, 2.232, 17.084], [8.134, 8.904, 20.399], [3.1, 5.42, 14.057], [3.728, 2.446, 15.477], [8.014, 7.662, 12.938], [9.496, 2.237, 16.526], [8.052, 6.047, 14.834], [9.812, 1.948, 11.488], [0.795, 9.149, 15.223]]}, "notes_on_the_results": {"known_limit": "Where our DFT code holds a lanthanide's 4f shell in the core, it uses pslibrary's PAW files with an added f projector. That projector was set by agreement with VASP, so a repeat in VASP isn't wholly independent. "}, "run_times": ["melt and quench of 2 cells with the learned potential PET-MAD, 64 runs (161 atoms): 2,192 to 5,043 s each on 4 vCPUs (AMD EPYC, Intel Xeon).", "r²SCAN relaxation in our DFT code, 128 runs (161 atoms): 113 to 1,314 s each on 16 vCPUs (AMD EPYC, Intel Xeon).", "HSE06 single point in our DFT code, 4 runs (161 atoms): 537 to 1,134 s each on 16 vCPUs (AMD EPYC, Intel Xeon)."]}